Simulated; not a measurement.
{"formula": "Ca3OsN3", "space_group": "P6_3/m", "property": "Bader charges", "method": {"name": "r²SCAN, with Bader's analysis of the density", "program": "our DFT code", "known_error": "In our tests on over 100 crystals, our DFT code's and VASP's mean charges of an element differed by 0.01 e in the median, and by about 0.3 e at most, in perchlorates, where our DFT code's match a calculation with all the electrons."}, "notes": ["A Bader charge is not an oxidation state: in a salt it's usually smaller, and in an alloy it also counts how the atoms share the space.", "Our own script averages the atoms' charges, and gives any maximum of the density on a bond between two like atoms of a non-metal or metalloid to those atoms.", "Electrons between the atoms, as in an electride, count as an atom's unless the density has a maximum there.", "The values leave out spin–orbit coupling.", "The remaining notes are on the crystal's structure and ground state.", "The magnetic orders were compared without spin–orbit coupling, which is strong on Os, and can change which is lowest.", "r²SCAN can give a metal moments that are too large, or that the real one lacks, and can choose the wrong order."], "caution": "The crystal's structure or ground state is in some doubt; see the notes after the results.", "values": {"mean_charges_e": {"Ca": 1.41, "Os": 0.62, "N": -1.6}, "mean_basin_volumes_Å3": {"Ca": 13.7, "Os": 21.8, "N": 17.4}, "electrons_outside_the_atoms_per_formula_unit": 0.07}, "structure": {"cell": {"a": 7.375, "c": 4.956}, "sites": [["Ca", "6h", 0.3549, 0.095, 0.25], ["Os", "2c", "1/3", "2/3", 0.25], ["N", "6h", 0.1002, 0.7014, 0.25]], "relaxed_in": "r²SCAN", "starting_structure": "a calculated one, made by putting other elements into a structure from the Materials Project or the Crystallography Open Database and relaxing it with the learned potential PET-OMat"}, "ground_state": {"method": "r²SCAN", "program": "our DFT code", "energy_above_hull_meV_per_atom": 67, "magnetic_order": "antiferromagnetic"}, "notes_on_the_results": {"notes": ["The density has maxima away from the nuclei, whose 0.07 electrons per formula unit belong to no atom.", "The remaining notes are on the crystal's structure and ground state.", "The crystal lies 67 meV per atom above another structure of this formula, one from OQMD in space group Cmcm.", "Spin–orbit coupling takes the ground state's density of states at the Fermi level from 0.26 to 0.34 per eV per atom."]}, "run_times": {"this_property": ["Our DFT code, r²SCAN single point with Bader charges (14 atoms, 490 k-points, spin-polarised): 74 s on 16 vCPUs (Intel Xeon)."]}}